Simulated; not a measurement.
{"formula": "K4PoSe", "space_group": "P4/mmm", "property": "relaxed structure and formation energy", "method": {"name": "r²SCAN+rVV10", "program": "our DFT code", "known_error": "On compounds with a large volume per atom in our tests, it missed measured formation enthalpies by 0.06 eV per atom and volumes by 1.7% on average."}, "notes": ["A learned potential took the relaxation's first steps, and DFT finished it. No distortion of lower symmetry was looked for, except any that an order of spins or orbitals brings, so the crystal may be unstable against one.", "The values with spin–orbit coupling rest on a further run, with no atom moved. All the others leave it out. In our tests on six compounds, our DFT code and VASP differed by 0.01 eV per atom on average in the coupling's effect on the formation energy.", "The hull is built from a list of measured and predicted phases of these elements, in the same method. Most of those were relaxed by a learned potential and then loosely by DFT, which in a few left the potential's cell as it was.", "Without spin–orbit coupling, which lowers free atoms of Tl, Pb, Bi and Po, the cohesive energy is too high.", "The density takes Po's mass number as 209.", "Our list of phases has no other structure of this formula, so none was compared.", "Nearly all the compounds of Po from which the hull is built are copies of like elements' compounds, so a missing competing phase is likelier than usual.", "Polonium has no stable isotope, so this crystal is radioactive.", "Without spin–orbit coupling, the gap in r²SCAN+rVV10 of a compound of Pb, Bi or Po can be far wider than the real one, as it is in PbTe and Bi₂Te₃.", "With spin–orbit coupling a gap in r²SCAN+rVV10 is usually too narrow, so it needn't be nearer the real one than the gap without."], "values": {"formation_energy_eV_per_atom": -1.164, "energy_above_hull_meV_per_atom": 17, "cohesive_energy_eV_per_atom": 2.64, "band_gap_eV": 1.97, "gap_is_direct": false, "least_direct_gap_eV": 2.03, "density_g_per_cm3": 2.93, "volume_Å3_per_atom": 42.02, "magnetic_order": "none", "formation_energy_with_spin_orbit_eV_per_atom": -1.129, "band_gap_with_spin_orbit_eV": 1.48, "least_direct_gap_with_spin_orbit_eV": 1.48, "dimensions_of_bonding": 3, "is_polar": false, "nearest_neighbours_Å": {"K–Se": 3.37, "K–Po": 3.53}, "neighbours": {"K": "2 Se at 3.37 Å and 2 Po at 3.53 Å", "Po": "8 K at 3.53 Å [cube]", "Se": "8 K at 3.37 Å [SeK₈ cube]"}, "shortest_distances_of_other_pairs_Å": {"K–K": 3.74}, "lowest_mixture_of_other_formulas": [{"formula": "K2Se", "space_group": "Fm-3m", "share_of_atoms": 0.5, "formation_energy_eV_per_atom": -1.292, "structure_is_from": "the Materials Project"}, {"formula": "K2Po", "space_group": "Pnma", "share_of_atoms": 0.5, "formation_energy_eV_per_atom": -1.07, "structure_is_by_analogy": true}], "energy_above_that_mixture_meV_per_atom": 17}, "structure": {"cell": {"a": 5.609, "c": 8.012}, "sites": [["K", "4i", 0, 0.5, 0.2668], ["Po", "1a", 0, 0, 0], ["Se", "1d", 0.5, 0.5, 0.5]], "relaxed_in": "r²SCAN+rVV10", "before_relaxation": {"source": "a guess, made by putting other elements into another crystal's structure, with its cell estimated from like compounds, by learned potentials and a fit to DFT's volumes", "space_group": "P4/mmm", "cell": {"a": 5.623, "c": 7.999}, "sites": [["K", "4i", 0, 0.5, 0.2646], ["Po", "1a", 0, 0, 0], ["Se", "1d", 0.5, 0.5, 0.5]]}}, "notes_on_the_results": {"notes": ["The formation energy is relative to bcc K, simple cubic Po and trigonal Se.", "The relaxed crystal is itself among the listed phases, one built by analogy with a form of K₄TeSe.", "No moments survive from a start with parallel spins.", "The band gap is indirect, from R to Γ. The least direct gap lies at Γ."]}, "run_times": {"relaxation_and_ground_state": ["The learned potential PET-MAD, first guess at the structure, which DFT may not use (6 atoms): 7 s on 4 vCPUs (AMD EPYC).", "Our DFT code, r²SCAN+rVV10 single point, 2 runs (6 atoms, 36 k-points): 12 s and 36 s (spin-polarised) on 4 vCPUs (Intel Xeon).", "Our DFT code, r²SCAN+rVV10 relaxation, 2 runs (6 atoms): 34 s (150 k-points, 2 steps) and 1.8 min (36 k-points, 9 steps) on 4 vCPUs (Intel Xeon).", "Our DFT code, r²SCAN+rVV10 single point with band energies, 2 runs (6 atoms, 36 k-points): 8 s (bands at 14 k-points) and 21 s (bands at 46 k-points) on 4 vCPUs.", "Our DFT code, r²SCAN+rVV10+SOC single point with band energies, 2 runs (6 atoms, 36 k-points): 21 s (bands at 11 k-points) and 88 s (with a search for the band edges over many further k-points) on 16 vCPUs (Intel Xeon).", "Together these used 44 vCPU-minutes."]}}